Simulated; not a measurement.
{"formula": "AsSe2", "space_group": "C2/m", "property": "relaxed structure and formation energy", "method": {"name": "r²SCAN+rVV10", "program": "dft", "known_error": "On layered crystals in our tests, it missed measured formation enthalpies by 0.08 eV per atom and volumes by 1.9% on average. Its competing phases and elements may have used one too. Put on one zero, their energies agreed within 0.13 meV per atom in nine of ten, but about one magnetic run in fifty ended in another state."}, "notes": ["The hull is built from a list of measured and predicted phases of these elements, in the same method. Most of those were relaxed by a learned potential and then loosely by DFT, which in a few left the potential's cell as it was.", "A label such as Se1 counts that element's sites, in the structure's order.", "The formation energy is relative to grey As and trigonal Se."], "caution": "Some of these results are doubtful; see the notes after them.", "values": {"formation_energy_eV_per_atom": -0.073, "energy_above_hull_meV_per_atom": 41, "cohesive_energy_eV_per_atom": 2.89, "band_gap_eV": 0.73, "gap_is_direct": false, "least_direct_gap_eV": 1.19, "density_g_per_cm3": 5.04, "volume_Å3_per_atom": 25.57, "magnetic_order": "none", "dimensions_of_bonding": 2, "is_polar": false, "nearest_neighbours_Å": {"Se–Se": 2.37, "As–Se": 2.38}, "neighbours": {"As": "5 Se (1 at 2.38, 2 at 2.70 and 2 at 2.75 Å) [AsSe₅ square pyramid]", "Se1": "3 As (1 at 2.38 and 2 at 2.75 Å)", "Se2": "1 Se at 2.37 Å and 2 As at 2.70 Å"}, "lowest_mixture_of_other_formulas": [{"formula": "As2Se3", "space_group": "P2_1/c", "share_of_atoms": 0.833, "formation_energy_eV_per_atom": -0.137, "structure_is_from": "the Materials Project"}, {"formula": "Se", "share_of_atoms": 0.167}], "energy_above_that_mixture_meV_per_atom": 41}, "structure": {"cell": {"a": 14.973, "b": 3.851, "c": 5.711, "beta": 111.29}, "sites": [["As", "4i", 0.1567, 0, 0.0564], ["Se", "4i", 0.2096, 0, 0.7109], ["Se", "4i", 0.4726, 0, 0.1706]], "relaxed_in": "r²SCAN+rVV10", "before_relaxation": {"source": "a calculated one from the Alexandria database", "space_group": "C2/m", "cell": {"a": 15.416, "b": 3.899, "c": 5.959, "beta": 104.44}, "sites": [["As", "4i", 0.158, 0, 0.0663], ["Se", "4i", 0.2187, 0, 0.7316], ["Se", "4i", 0.4581, 0, 0.1444]]}}, "notes_on_the_results": {"notes": ["DFT reaches this structure both by itself and after a learned potential has taken the relaxation's first steps. Its relaxation looked for no distortion of lower symmetry, except any that an order of spins or orbitals brings. A separate calculation of its harmonic phonons, in the same method, gave an imaginary mode. That may mean that the crystal would distort at 0 K. These values are for the structure as given.", "Through its 5 Se, As shares edges with 4 As.", "The strongest bonds, judged by their lengths, form layers, and the shortest contact between those is As–Se at 3.53 Å.", "Another structure of this formula, one from Alexandria in space group C2, lies 26 meV per atom below the crystal. That structure has a formation energy of −0.099 eV per atom and 26.5 Å³ per atom, and is listed with 12 atoms in its primitive cell. On its own mesh of k-points, that structure's gap is 1.4 eV in r²SCAN+rVV10.", "No moments survive from a start with parallel spins.", "The band gap is indirect, from a point near k = (1.1, 0.18, −0.35) to a point near k = (0.67, 0, 0.33). The least direct gap lies at a point near k = (0.71, 0.18, −0.45). Here k is in the reciprocal axes of the conventional cell.", "At its size, the gap in r²SCAN+rVV10 is typically 20 to 40% too narrow, by our tests, and can be under half the real one."]}, "run_times": {"relaxation_and_ground_state": ["The learned potential PET-MAD, first guess at the structure, which DFT may not use (6 atoms): 19 s on 4 vCPUs (AMD EPYC).", "r²SCAN+rVV10 single point, 2 runs (6 atoms, spin-polarised): 7 s (60 k-points) and 11 s (72 k-points) on 4 vCPUs (AMD EPYC).", "r²SCAN+rVV10 relaxation, 2 runs (6 atoms): 10 s (135 k-points, 10 steps) and 10 s (240 k-points, 6 steps) on 16 vCPUs (AMD EPYC).", "r²SCAN+rVV10 relaxation, 2 runs (6 atoms): 7 s (48 k-points, 7 steps) and 9 s (36 k-points, 8 steps) on 4 vCPUs (AMD EPYC).", "r²SCAN+rVV10 single point with band energies (6 atoms, 196 k-points, bands at 216 k-points): 7 s on 16 vCPUs (AMD EPYC).", "r²SCAN+rVV10 single point with band energies, 2 runs (6 atoms, 196 k-points): 10 s (bands at 17 k-points) and 13 s (bands at 65 k-points) on 4 vCPUs (AMD EPYC).", "Together these used 12 vCPU-minutes."]}}